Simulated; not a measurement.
{"what": "Decomposition of Cu(dmap)2 in the gas", "formula": "CuC10H24N2O2", "abbreviations": {"Hdmap": "1-dimethylamino-2-propanol, C5H13NO", "dmap": "1-dimethylamino-2-propoxide, C5H12NO"}, "about": "The first step by which one uncharged molecule falls into two, in the gas, which competes with atomic layer deposition. Routes of several steps, chains of radicals, reactions between molecules and those on surfaces weren't searched, and any of them can be far faster. The molecule is a precursor, a co-reactant or a possible by-product of a cycle that deposits a conductor, and may never have been made. Formulas show which atoms are joined, and no multiple bonds.", "method": {"program": "The DFT code, in Gaussian basis sets, with all electrons and scalar relativity (X2C), but for the values that are marked as in plane waves.", "search": "The learned potential OrbMol-v2 searched each species' shapes, conformers and spins. It also ranked the breaking of every bond outside a ring, and the usual eliminations, in which an atom or group moves through a ring of up to six to another that then leaves. It sought the saddles of up to six with low products. DFT followed the loss of each ligand from a metal, and what the potential found likeliest of the rest. Retro-ene steps, those that break two bonds of a ring, and most within one alkyl group weren't searched.", "structures": "The lowest few forms of each low spin, and the saddles, were relaxed in PBE0-D3(BJ), which also gave the harmonic vibrations. That used x2c-TZVPPall on C and H, and the energies' basis on other atoms.", "energies": "Single points on those structures, each with a search for lower electronic states, in x2c-TZVPPall (quadruple zeta from K on) with added diffuse functions, and with no counterpoise correction. Open shells are unrestricted, and so is a singlet where that lowers it. Each species has the spin that is lowest in ωB97M-V, which is the main method, and a saddle has the molecule's. ωB97M(2) is a double hybrid, which can fail badly for a partly filled d shell.", "plane_waves": "Four functionals that are used on metals' surfaces are shown for comparison, and enter no rate. They are PAW single points on the same structures and spins, with 10 Å or more between periodic images, and cutoffs centred on 510 or 570 eV. RPBE has no dispersion, and optB88-vdW is close kin to rev-vdW-DF2, so their agreement shows little.", "thermal_terms": "An ideal gas of rigid rotors with unscaled harmonic vibrations, in one conformer. The entropy of modes under about 100 cm⁻¹ is damped by Grimme's formula. All the methods share these terms, and the spin–orbit shift.", "charges_and_bond_orders": "Intrinsic charges come from the DFT code's own form of intrinsic atomic orbitals, and bond orders are Wiberg–Mayer indices in similar orbitals.", "rates": "A channel with a saddle has transition-state theory's rate, with no tunnelling. One without is a rough ceiling, as no path was calculated: the equilibrium constant, times the rate at which its products would rejoin at every collision of hard spheres 5 Å across. That ceiling and kT/h cap every channel. A barrier to rejoining, a change of spin or the need to line up can make the real rate lower by powers of ten. Each is then slowed to 100 Pa of N2 by Lindemann and Hinshelwood's formula, with strong collisions and harmonic states. They're forward rates alone, and an error of 10 kJ/mol changes one 8-fold at 300 °C. The shared entropies' error can be tenfold too, and isn't in the spread."}, "check_against_measurements": "A check on 9 measured activation energies (of β-hydride elimination from alkyls of B, Al and Ga, and of the decay of SiH4, Si2H6 and GeH4) missed its marks, as only 5 gave a saddle in PBE0. With ωB97M-V added for such saddles, 9 of the same cases give one, and ωB97M-V is off by a mean of 10 kJ/mol (6.3%), and most on Si2H6, whose saddle lies under its products. Its changes between like molecules are 83% off, and too few are clear for a verdict. On 36 measured main-group bond enthalpies (nearly all to H, halogens or alkyls, and none of them to Ga or In), ωB97M-V is off by a mean of 10 kJ/mol (3.1%), and passes the marks that were set beforehand. On 30 measured transition metals' bond enthalpies (nearly all to F, Cl or methyl, and none of them to Zr or Hf), ωB97M-V is off by a mean of 18 kJ/mol (4.8%), and passes the marks that were set beforehand. Those had too few cases like this molecule's fastest channel to check it. Against 5 measured rates of silanes' and aluminium alkyls' eliminations at high pressure, the rates were off by a mean factor of 18.1 in ωB97M-V, 19.8 in PBE0-D3(BJ) and 86.0 in r²SCAN-D4. As free-energy barriers, in ωB97M-V, 8 differences between them of over 0.2 eV (0.68 on average) were 29% off, and 100% had the right sign. So ωB97M-V missed our pass mark (tenfold, with differences under 50% off and 85% right in sign). No transition metal's rate was checked, nor the slowing at low pressure.", "searched": {"starts_of_the_molecule": 36, "channels_ranked_by_the_learned_potential": 15, "saddles_sought": 5, "saddles_that_it_found": 5}, "doubts": ["Some of these results are doubtful; see the notes after them."], "channels": [{"reaction": "Cu(dmap)2 → CuH(dmap) + CH3N(CH3)CH2C(CH3)O", "how": "H moves from C to Cu through a ring of 4 atoms, and the bond between that Cu and O breaks", "products_less_the_molecule": {"enthalpy_at_298_K_kJ_per_mol": {"ωB97M-V": 194.5, "PBE0-D3(BJ)": 196.6, "r²SCAN-D4": 199.1, "ωB97M(2)": 202.1}, "agreement": "They agree on its sign, and span 8 kJ/mol, or 4% of ωB97M-V's.", "the_same_in_plane_waves": {"rev-vdW-DF2": 175.2, "r²SCAN+rVV10": 201.8, "optB88-vdW": 179.7, "RPBE": 109.0}, "PBE0-D3(BJ)_entropy_at_298_K_and_1_bar_J_per_mol_K": 226}, "saddle": {"notes": "It's the lowest of 24 tries with the learned potential, refined in PBE0-D3(BJ). It was followed downhill to both sides in PBE0-D3(BJ). In ωB97M-V's enthalpy it lies below the separate products.", "over_the_molecule": {"enthalpy_at_298_K_kJ_per_mol": {"ωB97M-V": 152.2, "PBE0-D3(BJ)": 143.2, "r²SCAN-D4": 133.2, "ωB97M(2)": 150.0}, "agreement": "They agree on its sign, and span 19 kJ/mol, or 12% of ωB97M-V's.", "the_same_in_plane_waves": {"rev-vdW-DF2": 122.4, "r²SCAN+rVV10": 133.4, "optB88-vdW": 123.7, "RPBE": 121.6}, "PBE0-D3(BJ)_entropy_at_298_K_and_1_bar_J_per_mol_K": 7}, "in_PBE0-D3(BJ)": {"imaginary_wavenumber_cm⁻¹": 400, "breaking": [{"bond": "C–H", "length_Å": 1.533, "PBE0_order": 0.41}, {"bond": "Cu–O", "length_Å": 2.644, "PBE0_order": 0.07}], "forming": [{"bond": "Cu–H", "length_Å": 1.643, "PBE0_order": 0.26}], "atoms_Å": "Cu 0.000 0.000 0.000; C -0.430 1.185 -3.804; H 0.285 1.453 -4.587; H -0.860 2.099 -3.389; H -1.236 0.607 -4.258; C 0.220 0.371 -2.700; H 0.657 -0.531 -3.172; O -0.700 0.022 -1.728; C 1.352 1.168 -2.058; H 0.963 2.149 -1.774; H 2.207 1.312 -2.733; N 1.790 0.506 -0.817; C 2.575 -0.693 -1.099; H 2.829 -1.185 -0.160; H 1.997 -1.382 -1.712; H 3.500 -0.434 -1.630; C 2.551 1.420 0.032; H 1.916 2.252 0.333; H 2.866 0.893 0.932; H 3.439 1.790 -0.495; C 0.678 0.701 3.606; H 0.164 1.231 4.414; H 1.651 1.169 3.468; H 0.808 -0.343 3.894; C -0.143 0.861 2.340; H 0.607 -0.190 1.515; O -0.148 1.973 1.754; C -1.432 0.027 2.310; H -2.221 0.536 2.877; H -1.250 -0.950 2.760; N -1.827 -0.163 0.909; C -2.459 -1.454 0.661; H -1.802 -2.257 0.994; H -3.418 -1.535 1.187; H -2.626 -1.557 -0.411; C -2.691 0.920 0.428; H -3.674 0.861 0.910; H -2.219 1.871 0.666; H -2.795 0.825 -0.652"}}, "forward_rate_at_300_°C": {"log10_per_s_in_100_Pa_of_N2": {"ωB97M-V": -0.4, "PBE0-D3(BJ)": 0.4, "r²SCAN-D4": 1.3, "ωB97M(2)": -0.2}, "in_ωB97M-V": {"at_high_pressure": {"log10_per_s": -0.4, "Arrhenius_energy_kJ_per_mol": 157, "log10_of_the_prefactor_per_s": 13.9}, "log10_of_the_share_of_10_Pa_of_this_reactant_that_this_step_alone_would_split_at_equilibrium": -0.9}}}, {"reaction": "Cu(dmap)2 → Cu(CH3N(CH3)CH2CHO)(dmap) + CH3", "how": "a covalent bond breaks", "products_less_the_molecule": {"enthalpy_at_298_K_kJ_per_mol": {"ωB97M-V": 278.9, "PBE0-D3(BJ)": 288.8, "r²SCAN-D4": 284.4, "ωB97M(2)": 251.6}, "agreement": "They agree on its sign, and span 37 kJ/mol, or 13% of ωB97M-V's.", "the_same_in_plane_waves": {"rev-vdW-DF2": 262.8, "r²SCAN+rVV10": 288.9, "optB88-vdW": 256.8, "RPBE": 212.2}, "PBE0-D3(BJ)_entropy_at_298_K_and_1_bar_J_per_mol_K": 197}, "ceiling_on_the_forward_rate_at_300_°C": {"log10_per_s_in_100_Pa_of_N2": {"ωB97M-V": -5.3, "PBE0-D3(BJ)": -6.2, "r²SCAN-D4": -5.8, "ωB97M(2)": -2.8}, "in_ωB97M-V": {"at_high_pressure": {"log10_per_s": -5.3, "Arrhenius_energy_kJ_per_mol": 275, "log10_of_the_prefactor_per_s": 19.7}, "log10_of_the_share_of_10_Pa_of_this_reactant_that_this_step_alone_would_split_at_equilibrium": -5.6}}}, {"reaction": "Cu(dmap)2 → Cu(CH3N(CH2)CH2CH(CH3)O) + Hdmap", "how": "H moves from C to O through a ring of 5 atoms, and the bond between that O and Cu breaks", "products_less_the_molecule": {"enthalpy_at_298_K_kJ_per_mol": {"ωB97M-V": 242.6, "PBE0-D3(BJ)": 222.7, "r²SCAN-D4": 223.7, "ωB97M(2)": 225.8}, "agreement": "They agree on its sign, and span 20 kJ/mol, or 8% of ωB97M-V's.", "the_same_in_plane_waves": {"rev-vdW-DF2": 177.8, "r²SCAN+rVV10": 226.8, "optB88-vdW": 187.0, "RPBE": 116.4}, "PBE0-D3(BJ)_entropy_at_298_K_and_1_bar_J_per_mol_K": 217}, "saddle": {"notes": "It's the lowest of 16 tries with the learned potential, refined in PBE0-D3(BJ). Only the potential's own saddle, which lies close by, was followed downhill to both sides. In ωB97M-V's enthalpy it lies below the separate products.", "over_the_molecule": {"enthalpy_at_298_K_kJ_per_mol": {"ωB97M-V": 198.9, "PBE0-D3(BJ)": 187.5, "r²SCAN-D4": 179.8, "ωB97M(2)": 191.4}, "agreement": "They agree on its sign, and span 19 kJ/mol, or 10% of ωB97M-V's.", "the_same_in_plane_waves": {"rev-vdW-DF2": 162.7, "r²SCAN+rVV10": 180.7, "optB88-vdW": 167.6, "RPBE": 166.7}, "PBE0-D3(BJ)_entropy_at_298_K_and_1_bar_J_per_mol_K": -2}, "in_PBE0-D3(BJ)": {"imaginary_wavenumber_cm⁻¹": 285, "breaking": [{"bond": "C–H", "length_Å": 1.756, "PBE0_order": 0.27}, {"bond": "Cu–O", "length_Å": 2.248, "PBE0_order": 0.14}], "forming": [{"bond": "O–H", "length_Å": 1.051, "PBE0_order": 0.58}], "atoms_Å": "Cu 0.000 0.000 0.000; C -0.477 1.028 -3.846; H 0.255 1.294 -4.614; H -0.983 1.938 -3.512; H -1.225 0.372 -4.294; C 0.172 0.333 -2.663; H 0.694 -0.564 -3.051; O -0.775 -0.021 -1.714; C 1.221 1.246 -2.020; H 0.739 2.195 -1.775; H 2.081 1.452 -2.671; N 1.667 0.643 -0.753; C 2.697 -0.366 -0.935; H 2.862 -0.887 0.007; H 2.390 -1.086 -1.693; H 3.636 0.108 -1.248; C 1.899 1.499 0.406; H 1.463 2.483 0.237; H 1.360 0.381 1.647; H 2.967 1.592 0.632; C 0.638 0.174 4.225; H 0.955 1.196 4.006; H 1.509 -0.389 4.561; H -0.090 0.205 5.039; C 0.048 -0.470 2.986; H -0.231 -1.501 3.229; O 0.986 -0.556 1.942; C -1.204 0.286 2.539; H -0.978 1.355 2.506; H -2.015 0.135 3.267; N -1.639 -0.102 1.195; C -2.150 -1.471 1.153; H -1.380 -2.170 1.473; H -3.028 -1.580 1.804; H -2.429 -1.709 0.127; C -2.653 0.818 0.682; H -3.578 0.749 1.268; H -2.275 1.839 0.734; H -2.848 0.579 -0.362"}}, "forward_rate_at_300_°C": {"log10_per_s_in_100_Pa_of_N2": {"ωB97M-V": -5.2, "PBE0-D3(BJ)": -4.1, "r²SCAN-D4": -3.4, "ωB97M(2)": -4.5}, "in_ωB97M-V": {"at_high_pressure": {"log10_per_s": -5.2, "Arrhenius_energy_kJ_per_mol": 203, "log10_of_the_prefactor_per_s": 13.4}, "log10_of_the_share_of_10_Pa_of_this_reactant_that_this_step_alone_would_split_at_equilibrium": -3.3}}}, {"reaction": "Cu(dmap)2 → Cu(dmap) + dmap", "how": "a ligand leaves the metal", "products_less_the_molecule": {"enthalpy_at_298_K_kJ_per_mol": {"ωB97M-V": 357.7, "PBE0-D3(BJ)": 349.0, "r²SCAN-D4": 362.9, "ωB97M(2)": 349.2}, "agreement": "They agree on its sign, and span 14 kJ/mol, or 4% of ωB97M-V's.", "the_same_in_plane_waves": {"rev-vdW-DF2": 308.2, "r²SCAN+rVV10": 367.2, "optB88-vdW": 312.8, "RPBE": 244.9}, "PBE0-D3(BJ)_entropy_at_298_K_and_1_bar_J_per_mol_K": 225}, "ceiling_on_the_forward_rate_at_300_°C": {"log10_per_s_in_100_Pa_of_N2": {"ωB97M-V": -11.0, "PBE0-D3(BJ)": -10.2, "r²SCAN-D4": -11.5, "ωB97M(2)": -10.2}, "in_ωB97M-V": {"at_high_pressure": {"log10_per_s": -11.0, "Arrhenius_energy_kJ_per_mol": 358, "log10_of_the_prefactor_per_s": 21.6}, "log10_of_the_share_of_10_Pa_of_this_reactant_that_this_step_alone_would_split_at_equilibrium": -8.3}}}], "these_channels_together": {"conditions": "10 Pa of the vapour in 100 Pa of N2. In ωB97M-V at 300 °C the fastest is Cu(dmap)2 → CuH(dmap) + CH3N(CH3)CH2C(CH3)O, which has the rate of its saddle. It's for single molecules, with no oligomer counted.", "fastest_of_them_at_300_°C": "the same in every method", "log10_of_the_forward_rate_per_s": {"100 °C": {"ωB97M-V": -8.0, "PBE0-D3(BJ)": -6.8, "r²SCAN-D4": -6.3, "ωB97M(2)": -7.7}, "200 °C": {"ωB97M-V": -3.4, "PBE0-D3(BJ)": -2.4, "r²SCAN-D4": -1.3, "ωB97M(2)": -3.2}, "300 °C": {"ωB97M-V": -0.4, "PBE0-D3(BJ)": 0.4, "r²SCAN-D4": 1.3, "ωB97M(2)": -0.2}, "400 °C": {"ωB97M-V": 1.7, "PBE0-D3(BJ)": 2.4, "r²SCAN-D4": 3.2, "ωB97M(2)": 1.9}}, "spread_across_methods_in_powers_of_ten": {"100 °C": 1.8, "200 °C": 2.1, "300 °C": 1.7, "400 °C": 1.5}, "°C_at_which_the_forward_rate_reaches_0.01_per_s": {"ωB97M-V": 245, "PBE0-D3(BJ)": 215, "r²SCAN-D4": 180, "ωB97M(2)": 235}, "°C_at_which_Cu(dmap)2 → CuH(dmap) + CH3N(CH3)CH2C(CH3)O_alone_would_split_1%_of_10_Pa_of_its_reactant_at_equilibrium": {"ωB97M-V": 235, "PBE0-D3(BJ)": 240, "r²SCAN-D4": 250, "ωB97M(2)": 255}}, "species": [{"species": "Cu(dmap)2", "spin_in_ωB97M-V": "doublet", "spins_relaxed_in_DFT": ["doublet"], "in_PBE0-D3(BJ)": {"ligands": [{"ligand": "dmap", "count": 2, "distances_Å": {"Cu–N": [2.059], "Cu–O": [1.862]}, "summed_bond_order": 0.64, "intrinsic_charge_e": -0.59}], "centre's_charge_e": {"intrinsic": 1.18, "Bader": 1.1}, "dipole_moment_D": 0.17, "highest_filled_level_eV": -5.54, "orbital_gap_eV": 4.61, "zero_point_energy_kJ_per_mol": 907.8, "entropy_at_298_K_J_per_mol_K": 567, "atoms_Å": "Cu 0.000 0.000 0.000; C -0.496 0.807 -3.941; H 0.210 0.868 -4.774; H -0.827 1.816 -3.683; H -1.368 0.239 -4.268; C 0.121 0.140 -2.725; H 0.459 -0.868 -3.041; O -0.787 0.053 -1.687; C 1.348 0.921 -2.261; H 1.054 1.966 -2.135; H 2.177 0.880 -2.982; N 1.778 0.430 -0.946; C 2.510 -0.830 -1.042; H 2.709 -1.197 -0.036; H 1.914 -1.568 -1.577; H 3.459 -0.689 -1.577; C 2.575 1.409 -0.216; H 2.025 2.347 -0.148; H 2.749 1.036 0.792; H 3.531 1.593 -0.722; C 0.393 -0.151 4.031; H 0.389 0.941 4.063; H 1.409 -0.491 4.234; H -0.262 -0.530 4.821; C -0.043 -0.629 2.658; H -0.043 -1.737 2.683; O 0.804 -0.157 1.673; C -1.468 -0.166 2.365; H -1.511 0.914 2.531; H -2.213 -0.646 3.014; N -1.782 -0.400 0.950; C -2.092 -1.802 0.681; H -1.277 -2.436 1.026; H -3.014 -2.103 1.194; H -2.211 -1.933 -0.394; C -2.870 0.445 0.472; H -3.815 0.189 0.969; H -2.637 1.489 0.678; H -2.965 0.317 -0.605"}}, {"species": "Cu(dmap)", "spin_in_ωB97M-V": "singlet", "spins_relaxed_in_DFT": ["singlet"], "in_PBE0-D3(BJ)": {"ligands": [{"ligand": "dmap", "count": 1, "distances_Å": {"Cu–N": [2.059], "Cu–O": [1.862]}, "summed_bond_order": 0.69, "intrinsic_charge_e": -0.64}], "centre's_charge_e": {"intrinsic": 0.64, "Bader": 0.57}, "atoms_Å": "Cu 0.000 0.000 0.000; C -2.868 2.538 -0.849; H -3.864 2.345 -1.259; H -2.444 3.404 -1.356; H -2.960 2.781 0.213; C -1.934 1.349 -1.028; H -1.904 1.121 -2.113; O -0.672 1.647 -0.550; C -2.574 0.131 -0.326; H -3.550 -0.108 -0.776; H -2.735 0.402 0.721; N -1.722 -1.080 -0.331; C -1.698 -1.687 -1.660; H -2.706 -1.998 -1.966; H -1.318 -0.972 -2.388; H -1.048 -2.561 -1.654; C -2.203 -2.048 0.646; H -3.229 -2.371 0.417; H -1.556 -2.926 0.646; H -2.193 -1.603 1.640"}}, {"species": "dmap", "spin_in_ωB97M-V": "doublet", "in_PBE0-D3(BJ)": {"bond_lengths_Å": {"C–H": [1.09, 1.1, 1.11], "C–C": [1.53, 1.64], "C–O": [1.32], "C–N": [1.4, 1.44]}, "atoms_Å": "C 0.000 0.000 0.000; H -0.918 -0.190 -0.556; H -0.071 -0.515 0.960; H 0.838 -0.411 -0.568; C 0.158 1.503 0.215; H 0.335 2.015 -0.752; O -0.798 2.058 0.932; C 1.579 1.681 1.003; H 1.490 1.083 1.910; H 2.307 1.230 0.324; N 1.940 2.998 1.321; C 1.183 3.570 2.401; H 1.536 4.580 2.611; H 0.110 3.595 2.144; H 1.299 2.962 3.299; C 2.140 3.880 0.199; H 1.192 4.170 -0.277; H 2.645 4.788 0.532; H 2.767 3.392 -0.548"}}, {"species": "Cu(CH3N(CH3)CH2CHO)(dmap)", "spin_in_ωB97M-V": "singlet", "spins_relaxed_in_DFT": ["singlet", "triplet"], "other_low_spins'_electronic_energies_over_it_kJ_per_mol": {"triplet": {"ωB97M-V": 56.6, "PBE0-D3(BJ)": 33.1, "r²SCAN-D4": 15.1, "ωB97M(2)": 90.0}}, "in_PBE0-D3(BJ)": {"ligands": [{"ligand": "dmap", "count": 1, "distances_Å": {"Cu–O": [1.789]}, "summed_bond_order": 0.47, "intrinsic_charge_e": -0.71}, {"ligand": "CH3N(CH3)CH2CHO", "count": 1, "distances_Å": {"Cu–N": [1.938]}, "summed_bond_order": 0.29, "intrinsic_charge_e": 0.13}], "centre's_charge_e": {"intrinsic": 0.58, "Bader": 0.57}, "atoms_Å": "Cu 0.000 0.000 0.000; C 1.148 3.572 -1.530; H 1.847 3.079 -2.209; H 0.669 4.402 -2.055; H 1.719 3.972 -0.692; C 0.132 2.564 -1.010; H -0.572 3.126 -0.364; O 0.783 1.582 -0.292; C -0.668 2.022 -2.196; H 0.040 1.553 -2.887; H -1.146 2.865 -2.727; N -1.667 1.019 -1.852; C -2.244 0.457 -3.053; H -1.461 0.021 -3.676; H -2.960 -0.330 -2.802; H -2.776 1.211 -3.657; C -2.705 1.554 -0.999; H -3.442 0.775 -0.784; H -3.238 2.400 -1.465; H -2.281 1.895 -0.054; C 0.394 -2.675 0.791; H -0.008 -3.658 1.071; H 1.057 -2.793 -0.065; H 0.971 -2.270 1.619; N -0.698 -1.749 0.457; C -1.584 -1.610 1.621; H -2.389 -0.916 1.386; H -1.017 -1.216 2.463; H -2.012 -2.582 1.899; C -1.469 -2.293 -0.666; H -1.833 -3.305 -0.449; H -2.335 -1.648 -0.833; C -0.693 -2.313 -1.960; H 0.146 -1.588 -2.019; O -0.986 -3.027 -2.876"}}, {"species": "CH3", "spin_in_ωB97M-V": "doublet", "in_PBE0-D3(BJ)": {"bond_lengths_Å": {"C–H": [1.08]}, "atoms_Å": "C 0.000 0.000 0.000; H 0.208 0.568 0.894; H -0.318 -1.029 0.076; H 0.110 0.460 -0.970"}}, {"species": "CuH(dmap)", "spin_in_ωB97M-V": "doublet", "spins_relaxed_in_DFT": ["doublet"], "in_PBE0-D3(BJ)": {"ligands": [{"ligand": "dmap", "count": 1, "distances_Å": {"Cu–N": [2.041], "Cu–O": [1.818]}, "summed_bond_order": 0.69, "intrinsic_charge_e": -0.54}, {"ligand": "H", "count": 1, "distances_Å": {"Cu–H": [1.507]}, "summed_bond_order": 0.64, "intrinsic_charge_e": -0.46}], "centre's_charge_e": {"intrinsic": 1.01, "Bader": 0.86}, "atoms_Å": "Cu 0.000 0.000 0.000; C 0.749 1.475 -3.647; H 0.582 1.096 -4.658; H 1.741 1.925 -3.606; H 0.015 2.256 -3.435; C 0.650 0.373 -2.609; H 1.396 -0.399 -2.876; O 0.886 0.861 -1.334; C -0.734 -0.267 -2.639; H -0.923 -0.849 -3.551; H -1.480 0.530 -2.577; N -0.911 -1.117 -1.445; C -0.171 -2.372 -1.559; H -0.266 -2.932 -0.630; H 0.883 -2.168 -1.742; H -0.565 -2.976 -2.386; C -2.318 -1.386 -1.176; H -2.407 -1.962 -0.256; H -2.770 -1.949 -2.002; H -2.854 -0.447 -1.051; H -0.577 -0.512 1.294"}}, {"species": "CH3N(CH3)CH2C(CH3)O", "spin_in_ωB97M-V": "singlet", "in_PBE0-D3(BJ)": {"bond_lengths_Å": {"C–H": [1.09, 1.1], "C–C": [1.5, 1.52], "C–O": [1.21], "C–N": [1.44, 1.45]}, "atoms_Å": "C 0.000 0.000 0.000; H 0.168 -0.754 0.771; H -0.017 0.995 0.439; H -0.969 -0.239 -0.445; C 1.076 -0.076 -1.044; O 1.817 0.845 -1.279; C 1.160 -1.358 -1.855; H 2.129 -1.361 -2.379; H 0.379 -1.277 -2.620; N 0.920 -2.551 -1.080; C 0.623 -3.688 -1.920; H 0.402 -4.557 -1.297; H 1.458 -3.955 -2.590; H -0.254 -3.479 -2.534; C 2.031 -2.830 -0.197; H 1.795 -3.689 0.434; H 2.225 -1.975 0.453; H 2.961 -3.050 -0.748"}}, {"species": "Cu(CH3N(CH2)CH2CH(CH3)O)", "spin_in_ωB97M-V": "doublet", "spins_relaxed_in_DFT": ["doublet"], "in_PBE0-D3(BJ)": {"ligands": [{"ligand": "CH3N(CH2)CH2CH(CH3)O", "count": 1, "distances_Å": {"Cu–C": [1.959], "Cu–O": [1.818]}, "summed_bond_order": 1.04, "intrinsic_charge_e": -0.69}], "centre's_charge_e": {"intrinsic": 0.69, "Bader": 0.56}, "atoms_Å": "Cu 0.000 0.000 0.000; C 1.926 -0.343 0.099; H 2.303 -0.938 -0.732; H 2.359 0.658 0.117; N 2.056 -1.000 1.326; C 1.816 -2.420 1.315; H 2.422 -2.889 0.539; H 2.094 -2.846 2.279; H 0.761 -2.663 1.121; C 1.589 -0.302 2.496; H 1.885 0.747 2.410; H 2.082 -0.729 3.374; C 0.050 -0.350 2.728; H -0.215 -1.412 2.887; C -0.256 0.405 4.012; H -1.329 0.377 4.205; H 0.263 -0.032 4.870; H 0.042 1.451 3.912; O -0.665 0.184 1.682"}}, {"species": "Hdmap", "spin_in_ωB97M-V": "singlet", "in_PBE0-D3(BJ)": {"bond_lengths_Å": {"C–H": [1.09, 1.1], "C–C": [1.51, 1.52], "C–O": [1.41], "O–H": [0.97], "C–N": [1.45]}, "atoms_Å": "C 0.000 0.000 0.000; H -0.977 0.453 0.172; H 0.469 0.506 -0.846; H -0.152 -1.050 -0.257; C 0.857 0.118 1.237; H 0.996 1.187 1.462; O 0.196 -0.507 2.316; H 0.902 -0.758 2.927; C 2.219 -0.531 1.043; H 2.056 -1.552 0.688; H 2.792 0.005 0.267; N 2.942 -0.609 2.300; C 3.487 0.669 2.703; H 2.696 1.414 2.786; H 3.961 0.574 3.681; H 4.240 1.045 1.990; C 3.970 -1.624 2.274; H 4.763 -1.407 1.538; H 3.531 -2.591 2.026; H 4.436 -1.703 3.257"}}], "relaxed_again_in_plane_waves": {"method": "From the same search, relaxed in rev-vdW-DF2 with the spin held, and with vibrations by finite differences. Its entropy is harmonic, at 1 bar, with softer modes raised to 50 cm⁻¹.", "species": [{"species": "Cu(dmap)2", "in_rev-vdW-DF2": {"spin": "doublet", "entropy_at_298_K_J_per_mol_K": 582, "wavenumbers_cm⁻¹_(imaginary_as_negative)": "29 46 71 102 132 139 141 160 167 199 221 222 231 231 239 251 256 269 284 290 302 351 379 402 405 436 459 480 482 517 524 576 613 821 822 839 841 895 896 927 929 995 996 1016 1016 1062 1062 1072 1072 1083 1084 1117 1122 1157 1157 1175 1176 1242 1242 1252 1252 1289 1290 1307 1308 1338 1338 1346 1346 1383 1383 1406 1407 1422 1422 1427 1427 1434 1435 1441 1442 1446 1446 1451 1451 1456 1456 2752 2753 2875 2875 2887 2887 2891 2893 2931 2932 2971 2971 2998 2999 3005 3005 3005 3005 3020 3020 3046 3046 3048 3048"}}]}, "notes_on_the_results": {"doubts": ["In PBE0-D3(BJ), Cu(CH3N(CH3)CH2CHO)(dmap) has a rearranged form, with 1 C–O bond formed, that is about 24 kJ/mol lower. The values are for the intact form."]}, "run_times": ["search over shapes, conformers and spins, with the learned potential OrbMol-v2, 2 runs (35 to 39 atoms): 249 to 358 s each on 16 vCPUs (AMD EPYC, Intel Xeon).", "rev-vdW-DF2 relaxations and vibrations in plane waves, in the DFT code (39 atoms): 3,333 s on 16 vCPUs (AMD EPYC).", "single points in four functionals in plane waves, in the DFT code, 5 runs (35 to 39 atoms): 147 to 174 s each on 16 vCPUs (AMD EPYC).", "PBE0-D3(BJ) relaxations and vibrations, in the DFT code, 2 runs (35 to 39 atoms): 475 to 953 s each on 16 vCPUs (AMD EPYC).", "single points in four functionals, with PBE0's charges and bond orders, in the DFT code, 5 runs (35 to 39 atoms): 199 to 320 s each on 16 vCPUs (AMD EPYC).", "survey of the ways to fall apart, with the learned potential OrbMol-v2 (39 atoms): 123 s on 16 vCPUs (AMD EPYC).", "search over shapes, conformers and spins, with the learned potential OrbMol-v2, 7 runs (4 to 21 atoms): 16 to 147 s each on 4 vCPUs (AMD EPYC, Intel Xeon).", "PBE0-D3(BJ) relaxations and vibrations, in the DFT code, 6 runs (18 to 21 atoms): 56 to 322 s each on 8 vCPUs (AMD EPYC).", "single points in four functionals, with PBE0's charges and bond orders, in the DFT code, 6 runs (18 to 21 atoms): 47 to 634 s each on 8 vCPUs (AMD EPYC).", "single points in four functionals in plane waves, in the DFT code, 7 runs (4 to 21 atoms): 67 to 228 s each on 8 vCPUs (AMD EPYC).", "PBE0-D3(BJ) relaxations and vibrations, in the DFT code (4 atoms): 8 s on 4 vCPUs (AMD EPYC).", "single points in four functionals, with PBE0's charges and bond orders, in the DFT code (4 atoms): 8 s on 4 vCPUs (AMD EPYC).", "search for a saddle point, with the learned potential OrbMol-v2, 5 runs (39 atoms): 348 to 1,138 s each on 16 vCPUs (AMD EPYC, Intel Xeon).", "PBE0-D3(BJ) saddle search and vibrations, in the DFT code, 2 runs (39 atoms): 527 to 1,551 s each on 16 vCPUs (AMD EPYC)."]}